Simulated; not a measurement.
{"formula": "Cu2CdSiTeSe3", "space_group": "Cm", "property": "point defect", "of": {"defect": "Cr on Cu's site"}, "method": {"name": "HSE06 supercell at one k-point, with the atoms held where r²SCAN left them after a search in PBEsol, and corrected for its size", "program": "VASP 6.6.1, with our DFT code for the band gap and the permittivities, and pydefect 0.10.1 for the correction", "known_error": "Twelve levels of V to Ni in five semiconductors, none an oxide or halide, lay 0.2 eV too near the valence band on average and up to 0.75."}, "notes": ["Charges from +3 to −3 were calculated, in a supercell of 48 atoms whose images lie 10.7 Å apart. There, at one mean-value k-point, away from Γ, VASP relaxed 43 defect structures with PBEsol, and then, with r²SCAN, the best at each charge that the defect held. A relaxation stops, often at its first step in the second functional, once it is predicted to gain under 4 meV more in the first or 8 meV in the second, and that gain is counted. One that runs out of steps may have up to 50 meV left. The size correction (after Kumagai and Oba) uses a static permittivity of 11.2 to 12.0 by axis.", "Where Cr has a partly filled d or f shell, its levels are less sure, since its structures and spins come from semilocal functionals, and a hybrid too can misplace such a shell.", "Only the nearest neighbours are listed, so longer bonds may be left out.", "The remaining notes are on the crystal's structure and ground state.", "r²SCAN puts Cu's and Ag's filled d levels too high, so such a compound's gap is typically 0.6 to 1.1 eV too narrow, and can close."], "values": {"host_band_gap_eV": 1.37, "stable_charges": [1, 0], "transition_levels": [{"charges": "+1/0", "above_valence_band_eV": 0.67, "below_conduction_band_eV": 0.71}]}, "structure": {"cell": {"a": 8.287, "b": 8.237, "c": 6.878, "beta": 126.03}, "sites": [["Cu", "4b", 0, 0.2373, 0], ["Cd", "2a", 0.4943, 0, 0.4776], ["Si", "2a", 0.9767, 0, 0.4798], ["Te", "2a", 0.3524, 0, 0.7599], ["Se", "2a", 0.8913, 0, 0.7448], ["Se", "4b", 0.3576, 0.2779, 0.2237]], "relaxed_in": "r²SCAN", "starting_structure": "a calculated one from the Open Quantum Materials Database"}, "ground_state": {"method": "r²SCAN", "program": "our DFT code", "energy_above_hull_meV_per_atom": 21, "magnetic_order": "none"}, "notes_on_the_results": {"notes": ["VASP then ran HSE06 on five of the defect's structures and on the perfect cell, with the atoms held. Those are the states that were stable in r²SCAN or might become so, with any other spin that lay lowest in PBEsol but that neither of the two could hold, and the hybrid hasn't tested any other charge. The valence-band top is the perfect cell's highest level, moved by r²SCAN's step from its k-point to the true top, and the gap of 1.4 eV is HSE06's by our DFT code. These values leave out spin–orbit coupling, which narrows the ground state's gap by 0.06 eV.", "As the Fermi level rises through the gap, the defect's charge goes from +1 to 0. (+1/0) lies 0.67 eV above the valence-band top and 0.71 eV below the conduction-band bottom. No negative state was found to be stable in the gap.", "Counting from the valence-band top, the study from r²SCAN's energies, in the same gap, has (+1/0) at 0.78 eV.", "At a charge of +1, with four unpaired electrons and 93% of the atoms' spin on one Cr, it has 3 Se at 2.50 to 2.56 Å and 1 Te at 2.71 Å, where Cu had 3 Se at 2.43 Å and 1 Te at 2.56 Å. At a charge of 0, with five unpaired electrons and 94% of the atoms' spin on one Cr, it has 3 Se at 2.52 to 2.55 Å and 1 Te at 2.73 Å, where Cu had 3 Se at 2.43 Å and 1 Te at 2.56 Å.", "In HSE06 some of the charge is in a band at a charge of +3, −1 and −2, so those are left out."]}, "run_times": {"this_property": ["Our DFT code, r²SCAN single point (8 atoms, 60 k-points): 6 s on 4 vCPUs (AMD EPYC 9R45).", "Our DFT code, HSE06 single point with band energies (8 atoms, 75 k-points, bands at 3 k-points): 87 s on 16 vCPUs (Intel Xeon 6975P-C).", "Our DFT code, r²SCAN single point with band energies (8 atoms, 5×5×5 k-mesh, bands at 4 k-points): 13 s on 4 vCPUs (Intel Xeon 6975P-C).", "Our DFT code, r²SCAN DFPT Γ-point phonons, permittivity and Born charges with their ground state (8 atoms, 200 k-points, further k-points of its own for the field's response): 3.0 min on 16 vCPUs (AMD EPYC).", "pydefect, finite-size charge corrections, 51 runs: 2 to 3 s each on 4 vCPUs, summing to 2.1 min.", "Its runs, timed or not, include those on the perfect crystal, and the semilocal search for the defect's structures."]}}